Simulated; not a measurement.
{"fragment": "HN(CH3)2", "formula": "C2H7N", "face": "RuAl(110)", "about": "Part of a network of reactions for the thermal atomic layer deposition of RuAl on itself. The slab was cut from the crystal at rev-vdW-DF2's lattice (a = 2.993 Å), and is 6.3 Å thick, with its lowest 50% of atoms held and Al and Ru outermost. In rev-vdW-DF2 its surface energy is 42% above that of the lowest face that was tried, (100), at chemical potentials midway between those of the film's equilibria with its two neighbouring solids. In rev-vdW-DF2's tests of this slab with Cl, CO and an adatom, a finer k-mesh than the energies' moved an energy of adsorption by up to 0.007 eV (0.4%), a wider cell (where the site was the same) by 0.01 eV (0.6%), and more held layers by 0.05 eV (2.7%), where the percentages are of those energies' mean size. The clean slab has no moment in rev-vdW-DF2, but r²SCAN+rVV10 has a magnetic state that is 1 meV an atom lower, which isn't used.", "method": "Plane-wave PAW DFT. rev-vdW-DF2 made the structures and vibrations, from starts that learned potentials proposed, and r²SCAN+rVV10, optB88-vdW and RPBE are single points on those structures. optB88-vdW is close kin to rev-vdW-DF2, so their agreement shows little, and RPBE has no dispersion, so it binds large fragments too weakly. A star marks what is adsorbed. Each fragment is alone in its cell on a clean face, where a film that grows is crowded and rough. Energies are electronic, with no zero-point energy unless they say so. The slab is Al32Ru32, with its lowest 32 atoms held, in a cell of 1.01 nm² by 22.5 Å, with a dipole correction. Its k-mesh is 2×2 shifted for structures and 3×3 for energies, which are extrapolated from a Gaussian smearing of 0.2 eV. Each energy had a search for lower electronic states. rev-vdW-DF2's also tested for a magnet, and the other methods have spin only where it found one. Free molecules and solids were relaxed in rev-vdW-DF2 too, in cells and meshes of their own, and each method has one cutoff for them and the slab. Atoms count as bonded within 1.22 times the sum of their covalent radii plus 0.1 Å, and hollows of different stacking aren't told apart. Wavenumbers are with the slab held still, so by the reduced mass the stretch of a bond to one of its atoms is too low, by up to about half where that atom is much the lighter.", "search": "The learned potential PET-MAD relaxed 112 starts, which were made by docking it at random sites. It then tried 64 changes to the lowest. Another learned potential relaxed 144 more starts. DFT relaxed 5 of the proposed structures.", "known_errors": ["Against 9 binding energies of H, O and small molecules on Ru, Rh and Ir, derived from measurements, the mean absolute error was 0.33 eV (29% of the mean size) in rev-vdW-DF2, 0.49 (43%) in r²SCAN+rVV10, 0.33 (29%) in optB88-vdW and 0.29 (25%) in RPBE. In rev-vdW-DF2, all of them were too strong. RPBE's error is mostly that of NH₃ and two alkanes, which it binds too weakly or not at all. In rev-vdW-DF2, 7 differences between them of over 0.2 eV (0.61 on average) were 25% off, and 100% had the right sign. So rev-vdW-DF2 missed our pass mark (0.2 eV and 25%, with differences under 50% off and 85% right in sign). Trends between faces are barely tested. No measured case had a halogen, a precursor or a large ligand, or was on Mo or a compound.", "A random 75 early fragments were searched again, about three times as hard and from another seed. In rev-vdW-DF2 that found a state over 0.1 eV lower (3% of a mean formation energy) in 6 of them, by at most 0.8 eV. The larger ones among them had had about 50 to 65 starts on PET-MAD, where later ones have 112."], "adsorption_energy_eV": {"reaction": "HN(CH3)2(g) → HN(CH3)2*", "rev-vdW-DF2": -1.28, "r²SCAN+rVV10": -1.41, "optB88-vdW": -1.3, "RPBE": -0.46, "range": "0.95 eV, 85% of their mean size (0.13 eV without RPBE)", "signs": "agree"}, "formation_energy_eV": {"reaction": "2 CH4(g) + NH3(g) → HN(CH3)2* + 2 H2(g)", "rev-vdW-DF2": 0.62, "r²SCAN+rVV10": 0.7, "optB88-vdW": 0.58, "RPBE": 1.73, "range": "1.15 eV, 127% of their mean size (0.12 eV without RPBE)", "signs": "agree"}, "desorption": {"about": "Whole, by detailed balance with an ideal gas, assuming that every collision sticks with no barrier, on 15 sites a nm². It may react sooner. The adsorbate's atoms vibrate harmonically on a rigid slab, with imaginary modes and those under 50 cm⁻¹ raised to that, which understates the entropy of what is loosely bound.", "°C": [200, 300, 400], "rev-vdW-DF2_zero_point_change_on_adsorbing_eV": 0.07, "free_energy_of_adsorption_at_10_Pa_eV": {"rev-vdW-DF2": [0.02, 0.27, 0.52], "r²SCAN+rVV10": [-0.12, 0.14, 0.39], "optB88-vdW": [0.0, 0.25, 0.5]}, "log10_rate_constant_per_s": {"rev-vdW-DF2": [4.3, 6.4, 7.9], "r²SCAN+rVV10": [2.8, 5.2, 6.9], "optB88-vdW": [4.1, 6.3, 7.8], "range": [1.5, 1.2, 1.0]}, "unbound_at_this_structure_or_too_weakly_bound_for_a_rate_in": ["RPBE"]}, "in_rev-vdW-DF2": {"bonded": "N to 1 Ru", "bonds_to_the_slab_Å": {"N5–Ru(s)": [2.27]}, "own_bonds_Å": {"C1–N5": 1.48, "N5–C7": 1.48}, "bader_charge_e": 0.08, "bader_charges_e": {"C1": 0.3, "N5": -0.95, "C7": 0.3}, "work_function_eV": {"clean": 4.91, "with_it": 3.97}, "d_band_centre_of_the_bonded_atoms_when_clean_eV": -0.83, "largest_move_of_a_slab_atom_Å": 0.16, "wavenumbers_cm-1": "45 63 78 187 227 273 276 346 433 867 957 987 1028 1104 1168 1223 1375 1394 1403 1418 1432 1437 1445 2897 2900 2974 2976 3010 3011 3343", "poses_and_their_eV_above_it_on_the_structures_mesh": [["N to 1 Ru", 0.0], ["N to 1 Ru", 0.03], ["N to 1 Al", 0.37]], "structure_Å": "C1 0.00 0.00 3.08; H2 0.18 -0.16 4.16; H3 -0.85 0.68 2.96; H4 0.89 0.46 2.62; N5 -0.31 -1.28 2.40; H6 0.52 -1.88 2.49; C7 -1.43 -1.96 3.09; H8 -1.21 -2.08 4.16; H9 -2.34 -1.36 2.96; H10 -1.59 -2.95 2.63; Ru(s) -0.39 -1.22 0.13"}, "run_times": ["a search for a fragment's poses with the learned potential PET-MAD (74 atoms): 546 s on 16 vCPUs (Intel Xeon).", "relaxations with a learned potential, and not DFT (74 atoms): 22 s on one shared H100.", "rev-vdW-DF2 relaxation of a slab, 6 runs (64 to 74 atoms): 22 to 153 s each on 16 vCPUs (AMD EPYC, Intel Xeon).", "rev-vdW-DF2 single point on a slab, with a search for lower electronic states, 3 runs (64 to 74 atoms): 40 to 566 s each on 16 vCPUs (Intel Xeon).", "r²SCAN+rVV10 single point on a slab, with a search for lower electronic states, 2 runs (64 to 74 atoms): 60 to 193 s each on 16 vCPUs (AMD EPYC, Intel Xeon).", "optB88-vdW single point on a slab, with a search for lower electronic states, 2 runs (64 to 74 atoms): 43 to 61 s each on 16 vCPUs (AMD EPYC, Intel Xeon).", "RPBE single point on a slab, with a search for lower electronic states, 2 runs (64 to 74 atoms): 22 to 29 s each on 16 vCPUs (AMD EPYC, Intel Xeon).", "rev-vdW-DF2 force constants of an adsorbate by finite differences in the DFT code, 2 runs (74 atoms): 310 to 1,028 s each on 16 vCPUs (AMD EPYC, Intel Xeon)."]}